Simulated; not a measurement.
{"property": "binding energies and charge levels of a defect pair", "host": "silicon", "formula": "Si", "space_group": "Fd-3m", "defect": "Ga on a site of Si next to an interstitial Mn", "symbol": "Ga_Si–Mn_i", "method": "The defects' values and the gaps are calculated by DFT, and not measured. The main ones are the hybrid HSE06's, with r²SCAN's beside them where those were obtained. The program is the DFT code, a plane-wave PAW code, at 420 eV, with one mean-value k-point in each supercell. In every functional the cell is held at r²SCAN's lattice, and the host's sites and the distances between them are r²SCAN's. At each charge r²SCAN relaxed many starts in the small cell (sites, bonds made or broken, spins and random moves), and the best of those in the main cell. HSE06 then relaxed the best few at the charges that might be stable, with further starts where a carrier might settle on one atom. In the main cell the lowest states' energies add r²SCAN's change from that k-point to a 2×2×2 mesh. Charged cells have Kumagai and Oba's correction (Phys. Rev. B 89, 195205), by our own code, with the static permittivity. Band edges are the perfect crystal's in the same functional, a hybrid's from a coarse mesh plus r²SCAN's change to a fine one, and they aren't shifted to the measured gap. As a check of the size, r²SCAN's lowest structures were relaxed again in the large cell. There is no spin–orbit coupling, dispersion term or vibrational energy. Each run's spin is collinear and fixed. Open shells with no net spin were tried only on dangling bonds in a covalent crystal, or where some moments had turned over by themselves. Holes on separate anions were mostly tried only with parallel spins, so their net spin is undecided.", "known_error": "Against 60 measured levels of pairs, most of them in Si and none a deep one in an oxide, this method's HSE06 missed by 0.09 eV on average and by at most 0.42, so close levels or spins may be in the wrong order, and 14 of the 60 came out metastable or at or beyond a band's edge. Against 18 measured binding energies HSE06 missed by 0.21 eV on average and by at most 0.74, nearly always binding too strongly. Other functionals' values weren't checked against measurements. Levels in wide-gap oxides and nitrides are probably less sure, since they move with the share of exact exchange. The large cell moved about 95% of r²SCAN's levels and bindings by 0.09 eV or less, though it tends to move a layered host's further. Searching 61 defects again, with three times the random moves, found a lower state in HSE06 for 5 of them, by 0.2 to 0.5 eV, and at 7 of 183 stable charges.", "definitions": "The two parts are nearest neighbours of their kinds of site, and an interstitial lies beside its partner or on an atom beside it. A binding energy is the separate parts' energy less the pair's, so it's positive where they attract. At a fixed charge the parts share it in the cheapest way that their counted states allow, which may leave a hole (h⁺) or an electron (e⁻) to the crystal. At a given Fermi level each has its own stable charge, and electrons come and go at that level. A neutral defect is the lowest of its neutral state and its charged ones with their carriers given to the crystal, at the band's edge or self-trapped. Each charge has the lowest sites, shape and spin that were found for it, so a level may join states on unlike sites. Levels are thermodynamic. Stable charges, structures and unlabelled values are HSE06's. A level at or just beyond an edge is of a localised state, and may lie inside the real gap, above all where HSE06's is too narrow. Another functional's values are for the same charges, from its own valence band, and may lie outside its own gap. They're left out where no such state was obtained in it, or its lowest isn't counted. A state isn't counted if a carrier has over 30% of its weight spread on the far half of the atoms, so shallow, hydrogen-like levels are missing, and such a donor or acceptor shows as charged across the gap. Nor is one in which the host breaks down at an extreme charge, by joining its anions with more holes than the parts bring or by further atoms leaving their sites, though most that have a milder charge's shape do count, as do most pairs with v_O at +2. Such states weren't searched in full. A state's energy is its cell's less the perfect cell's, with its electrons exchanged at the valence band's top and no reservoir for its atoms. Its nearest atoms are in Å from its middle. An atom's moment is the spin in its share of the cell, which can be a neighbour's dangling bond's. A small v is a vacancy.", "notes_with_values_in_HSE06_unless_they_name_another_method": [], "band_gap_eV": {"HSE06": 1.14, "r2SCAN": 0.77}, "binding_energies": {"at_fixed_charge": [{"reaction": "Ga_Si(-1) + Mn_i(+2) → Ga_Si–Mn_i(+1)", "binding_eV": {"HSE06": 1.13, "r2SCAN": 1.06, "r2SCAN_in_the_large_cell": 1.05}}, {"reaction": "Ga_Si(-1) + Mn_i(+1) → Ga_Si–Mn_i(0)", "binding_eV": {"HSE06": 0.65, "r2SCAN": 0.62, "r2SCAN_in_the_large_cell": 0.63}}], "by_fermi_level_in_HSE06": [{"fermi_level": "the valence band's top", "reaction": "Ga_Si(-1) + Mn_i(+2) → Ga_Si–Mn_i(+1)", "binding_eV": {"HSE06": 1.13}}, {"fermi_level": "mid-gap", "reaction": "Ga_Si(-1) + Mn_i(+1) → Ga_Si–Mn_i(+1) + e⁻", "binding_eV": {"HSE06": 0.97}}, {"fermi_level": "the conduction band's bottom", "reaction": "Ga_Si(-1) + Mn_i(0) → Ga_Si–Mn_i(0) + e⁻", "binding_eV": {"HSE06": 0.47}}], "between_neutral_defects_in_HSE06": {"binding_eV": {"HSE06": 1.61}, "with_their_carriers_in_the_crystal": ["Ga_Si(-1)"]}}, "stable_charges_in_HSE06": [1, 0], "charge_transition_levels": [{"transition": "(+1/0)", "above_valence_band_eV": {"HSE06": 0.89, "r2SCAN": 0.47, "r2SCAN_in_the_large_cell": 0.46}, "below_conduction_band_in_HSE06_eV": 0.25}], "parts_alone": {"Ga_Si": {"stable_charges_in_HSE06": [-1], "charge_transition_levels": []}, "Mn_i": {"stable_charges_in_HSE06": [2, 1, 0], "charge_transition_levels": [{"transition": "(+2/+1)", "above_valence_band_eV": {"HSE06": 0.41, "r2SCAN": 0.03, "r2SCAN_in_the_large_cell": 0.03}, "below_conduction_band_in_HSE06_eV": 0.74}, {"transition": "(+1/0)", "above_valence_band_eV": {"HSE06": 0.96, "r2SCAN": 0.47, "r2SCAN_in_the_large_cell": 0.46}, "below_conduction_band_in_HSE06_eV": 0.18}]}}, "states": [{"method": "HSE06, with r²SCAN's change to the finer mesh in its energy", "charge": 1, "stable_for_fermi_levels_eV": [0.0, 0.89], "net_spin_μB": 5, "structure": "One Mn lies between the sites, with 1 Ga at 2.47 Å and 9 Si at 2.52 to 2.82 Å. One Ga lies on a 4-fold site of Si, with 4 Si at 2.33 to 2.49 Å and 1 Mn at 2.47 Å. Those two atoms are 2.47 Å apart. Its largest moments, in μB, are 4.21 on Mn.", "energy_eV": {"HSE06": -7044.378}, "of_which_Kumagai_Oba_correction_eV": 0.173, "nearest_atoms": ["Mn -0.71 -0.71 0.71", "Ga 0.71 0.71 -0.71", "Si 2.06 2.06 -2.06", "Si -0.79 -0.79 -2.00", "Si 2.00 -0.79 0.79", "Si -0.79 2.00 0.79", "Si 0.66 -2.21 2.20", "Si -2.21 0.66 2.20", "Si -2.21 -2.20 -0.66", "Si -0.77 -0.77 3.53", "Si -3.53 -0.77 0.77", "Si -0.77 -3.53 0.77"], "next_state_found": {"method": "HSE06, with r²SCAN's change to the finer mesh in its energy", "higher_by_eV": {"HSE06": 0.18}, "net_spin_μB": 5, "structure": "One Ga lies on a 4-fold site of Si, with 4 Si at 2.38 to 2.49 Å and 1 Mn at 2.72 Å. One Mn lies between the sites, with 9 Si at 2.45 to 2.83 Å and 1 Ga at 2.72 Å. Those two atoms are 2.72 Å apart. Its largest moments, in μB, are 4.18 on Mn."}}, {"method": "HSE06, with r²SCAN's change to the finer mesh in its energy", "charge": 0, "stable_for_fermi_levels_eV": [0.89, 1.14], "net_spin_μB": 4, "structure": "One Mn lies between the sites, with 9 Si at 2.43 to 2.79 Å and 1 Ga at 2.50 Å. One Ga lies on a 4-fold site of Si, with 4 Si at 2.33 to 2.46 Å and 1 Mn at 2.50 Å. Those two atoms are 2.50 Å apart. Its largest moments, in μB, are 3.78 on Mn.", "energy_eV": {"HSE06": -7043.488}, "of_which_Kumagai_Oba_correction_eV": 0, "nearest_atoms": ["Mn -0.72 0.73 0.72", "Ga 0.72 -0.73 -0.72", "Si 2.07 -2.06 -2.07", "Si -2.13 -0.65 2.13", "Si -0.75 -2.03 0.75", "Si -0.75 0.77 -1.99", "Si 1.99 0.77 0.75", "Si 0.69 2.17 2.19", "Si -2.19 2.17 -0.69", "Si -0.73 3.46 0.73", "Si -0.72 0.75 3.51", "Si -3.51 0.75 0.72"], "next_state_found": {"method": "HSE06, with r²SCAN's change to the finer mesh in its energy", "higher_by_eV": {"HSE06": 0.1}, "net_spin_μB": 4, "structure": "One Ga lies on a 4-fold site of Si, with 4 Si at 2.38 to 2.47 Å and 1 Mn at 2.73 Å. One Mn lies between the sites, with 9 Si at 2.41 to 2.78 Å and 1 Ga at 2.73 Å. Those two atoms are 2.73 Å apart. Its largest moments, in μB, are 3.72 on Mn."}}, {"method": "HSE06, with r²SCAN's change to the finer mesh in its energy", "charge": -1, "stable_for_fermi_levels_eV": null, "net_spin_μB": 3, "structure": "One Ga lies on a 4-fold site of Si, with 4 Si at 2.34 to 2.46 Å and 1 Mn at 2.50 Å. One Mn lies between the sites, with 9 Si at 2.43 to 2.79 Å and 1 Ga at 2.50 Å. Those two atoms are 2.50 Å apart. Its largest moments, in μB, are 3.72 on Mn.", "energy_eV": {"HSE06": -7042.166}, "of_which_Kumagai_Oba_correction_eV": 0.012}], "search": {"charges_tried": [-2, -1, 0, 1, 2], "r2SCAN_relaxations_in_the_small_cell": 289, "r2SCAN_relaxations_in_the_main_cell": 20, "HSE06_relaxations": 8}, "host_crystal": {"lattice": "relaxed in r²SCAN", "primitive_cell_Å": ["0.0000 2.7221 -2.7221", "-2.7221 -2.7221 0.0000", "0.0000 2.7221 2.7221"], "atoms_Å": ["Si -2.0415 0.6805 -2.0416", "Si -0.6805 2.0416 2.0416"], "static_permittivity_in_r2SCAN_xx_yy_zz": [11.7, 11.7, 11.7], "supercells": {"small": {"atoms": 64, "nearest_image_Å": 10.9}, "main": {"atoms": 216, "nearest_image_Å": 16.3, "matrix": [[-3, -6, -3], [-3, 0, 3], [-3, 0, -3]], "k_point": [0.23, -0.23, -0.25]}, "large": {"atoms": 512, "nearest_image_Å": 21.8}}}, "run_times": ["search of many r²SCAN relaxations, four at a time, in the small cell, 9 runs (64 to 65 atoms): 311 to 2,123 s each on 16 vCPUs (AMD EPYC).", "r²SCAN relaxation, in the main cell, 21 runs: 70 to 1,007 s each on 8 vCPUs (AMD EPYC).", "HSE06 band edges, in the primitive cell (2 atoms): 7 s on 32 vCPUs (AMD EPYC).", "r²SCAN band edges, in the primitive cell, 2 runs (2 atoms): 6 to 14 s each on 32 vCPUs (AMD EPYC).", "HSE06 relaxation, in the main cell, 9 runs: 7 to 25 s each on one H100.", "r²SCAN single point, in the main cell on 2×2×2 k-points, 16 runs: 87 to 485 s each on 16 vCPUs (AMD EPYC).", "r²SCAN single point, in the main cell, 7 runs: 124 to 287 s each on 8 vCPUs (AMD EPYC).", "r²SCAN relaxation, in the large cell: 113 s on 32 vCPUs (AMD EPYC).", "r²SCAN relaxation, in the large cell, 3 runs: 16 to 21 s each on one H100."]}